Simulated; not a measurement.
{"formula": "Cs2Se5", "space_group": "C2/m", "property": "orbital make-up of the electronic states", "method": {"name": "r²SCAN+rVV10, with Löwdin's projections of the states", "program": "our DFT code", "known_error": "In our tests on 61 crystals, our DFT code and VASP agreed within 0.05 eV on a centre and 1 point on a share nine times in ten, but another choice of orbitals often changes a share by 10 to 60% of itself, and typically moves a centre by 0.1 eV, or by 0.3 for an early metal's d and 0.7 for a metal's p."}, "notes": ["Our DFT code projects the states on free atoms' orbitals, made orthogonal by Löwdin's method, and our own script averages over energy, so counts and shares are approximate.", "A shell's centre is the mean energy of the middle 80% of its filled states, over all its element's atoms, and its marks are the means around their 10% and 90% points. Its count includes its share of the bonds, so a formally empty shell has one too.", "Energies are from the valence-band top, and states are counted down to −17 eV. A shell may have gaps between its marks, so its centre is a mean and needn't be a level. Weight in a distant band can pull a mark far out, and the centre too.", "The shares of the highest filled and the lowest empty state are means over any states that are degenerate with them. Those within 0.3 eV can differ, since a flatter band nearby can outweigh that state.", "The rest of the states lies in shells that aren't named, such as most elements' outer s, or in no orbital, as between the atoms. Most metals' empty p shells aren't projected on, so their neighbours' counts and shares take in part of that weight.", "The empty d shell of Cs isn't projected on, so the other atoms' shares take in part of that weight.", "These states are calculated without spin–orbit coupling, which would split Cs 5p and Se 4p.", "The remaining notes are on the crystal's structure and ground state.", "The gap in r²SCAN+rVV10 is typically 20 to 30% too narrow, by our tests."], "structure": {"cell": {"a": 11.621, "b": 8.693, "c": 5.202, "beta": 116.92}, "sites": [["Cs", "4i", 0.3179, 0, 0.6347], ["Se", "2a", 0, 0, 0], ["Se", "8j", 0.0761, 0.2194, 0.7446]], "relaxed_in": "r²SCAN+rVV10", "starting_structure": "a calculated one from the Alexandria database"}, "values": {"filled_shells": {"Cs 5p": {"electrons_per_atom": 6.0, "centre_eV": -8.48, "lower_mark_eV": -8.7, "upper_mark_eV": -8.2}, "Se 4p": {"electrons_per_atom": 4.4, "centre_eV": -2.7, "lower_mark_eV": -6.2, "upper_mark_eV": -0.5}}, "shares_within_0.3_eV_of_the_valence_band_top_percent": {"Se 4p": 94, "the rest": 6}, "shares_within_0.3_eV_of_the_conduction_band_bottom_percent": {"Se 4p": 81, "the rest": 19}, "shares_of_the_highest_filled_state_percent": {"Se 4p": 99, "the rest": 1}, "shares_of_the_lowest_empty_state_percent": {"Se 4p": 84, "the rest": 16}}, "ground_state": {"method": "r²SCAN+rVV10", "program": "our DFT code", "energy_above_hull_meV_per_atom": 10, "magnetic_order": "none"}, "notes_on_the_results": {"notes": ["The highest energy at which Cs 5p holds most of the states is −8.21 eV, and the next band begins 2.95 eV above that.", "The remaining notes are on the crystal's structure and ground state.", "The crystal lies 10 meV per atom above another structure of this formula, one from the Materials Project in space group P2_12_12_1."]}, "run_times": {"this_property": ["Our DFT code, r²SCAN+rVV10 single point with density of states (7 atoms, 96 k-points, 972-point k-mesh for the density of states): 33 s on 16 vCPUs (Intel Xeon)."]}}